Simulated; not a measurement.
{"fragment": "CH3C(O)CC(CH2)O", "formula": "C5H5O2", "face": "Ir(211)", "about": "Part of a network of reactions for the thermal atomic layer deposition of Ir on itself. The slab was cut from the crystal at rev-vdW-DF2's lattice (a = 3.859 Å), and is 8.5 Å thick, with its lowest 50% of atoms held. It has (111) terraces three atoms wide, between (100) steps. In rev-vdW-DF2's tests of this slab with Cl, CO and an adatom, a finer k-mesh than the energies' moved an energy of adsorption by up to 0.008 eV (0.4%), a wider cell (where the site was the same) by 0.009 eV (0.5%), and more held layers by 0.02 eV (1.2%), where the percentages are of those energies' mean size.", "method": "Plane-wave PAW DFT. rev-vdW-DF2 made the structures and vibrations, from starts that learned potentials proposed, and r²SCAN+rVV10, optB88-vdW and RPBE are single points on those structures. optB88-vdW is close kin to rev-vdW-DF2, so their agreement shows little, and RPBE has no dispersion, so it binds large fragments too weakly. A star marks what is adsorbed. Each fragment is alone in its cell on a clean face, where a film that grows is crowded and rough. Energies are electronic, with no zero-point energy unless they say so. The slab is Ir72, with its lowest 36 atoms held, in a cell of 1.09 nm² by 27.5 Å, with a dipole correction. Its k-mesh is 2×2 shifted for structures and 3×3 shifted for energies, which are extrapolated from a Gaussian smearing of 0.2 eV. Each energy had a search for lower electronic states. rev-vdW-DF2's also tested for a magnet, and the other methods have spin only where it found one. Free molecules and solids were relaxed in rev-vdW-DF2 too, in cells and meshes of their own, and each method has one cutoff for them and the slab. Atoms count as bonded within 1.22 times the sum of their covalent radii plus 0.1 Å, and hollows of different stacking aren't told apart. Wavenumbers are with the slab held still, so by the reduced mass the stretch of a bond to one of its atoms is too low, by up to about half where that atom is much the lighter.", "search": "The learned potential PET-MAD relaxed 112 starts, which were made by docking it at random sites. It then tried 96 changes to the lowest. Another learned potential relaxed 144 more starts. DFT relaxed 5 of the proposed structures.", "known_errors": ["Against 9 binding energies of H, O and small molecules on Ru, Rh and Ir, derived from measurements, the mean absolute error was 0.33 eV (29% of the mean size) in rev-vdW-DF2, 0.49 (43%) in r²SCAN+rVV10, 0.33 (29%) in optB88-vdW and 0.29 (25%) in RPBE. In rev-vdW-DF2, all of them were too strong. RPBE's error is mostly that of NH₃ and two alkanes, which it binds too weakly or not at all. In rev-vdW-DF2, 7 differences between them of over 0.2 eV (0.61 on average) were 25% off, and 100% had the right sign. So rev-vdW-DF2 missed our pass mark (0.2 eV and 25%, with differences under 50% off and 85% right in sign). Trends between faces are barely tested. No measured case had a halogen, a precursor or a large ligand, or was on Mo or a compound.", "A random 75 early fragments were searched again, about three times as hard and from another seed. In rev-vdW-DF2 that found a state over 0.1 eV lower (3% of a mean formation energy) in 6 of them, by at most 0.8 eV. The larger ones among them had had about 50 to 65 starts on PET-MAD, where later ones have 112."], "first_starts_that_became_something_else_on_PET-MAD": {"cyclo[C(C(CH3)(O))C(O)CH2]*": 5, "cyclo[C(C(CH2)(O))C(CH3)O]*": 1}, "formation_energy_eV": {"reaction": "5 CH4(g) + 2 H2O(g) → CH3C(O)CC(CH2)O* + 9.5 H2(g)", "rev-vdW-DF2": 4.22, "r²SCAN+rVV10": 4.57, "optB88-vdW": 4.17, "RPBE": 6.72, "range": "2.55 eV, 52% of their mean size (0.40 eV without RPBE)", "signs": "agree"}, "in_rev-vdW-DF2": {"bonded": "C to 1 Ir; O to 1 Ir (×2); C to 2 Ir", "bonds_to_the_slab_Å": {"C1–Ir(s)": [2.16], "O5–Ir(s)": [2.19], "C6–Ir(s)": [2.05, 2.17], "O12–Ir(s)": [2.08]}, "own_bonds_Å": {"C1–C4": 1.46, "C4–O5": 1.28, "C4–C6": 1.5, "C6–C7": 1.46, "C7–C8": 1.5, "C7–O12": 1.28}, "bader_charge_e": -0.7, "bader_charges_e": {"C1": -0.14, "C4": 0.78, "O5": -1.07, "C6": -0.26, "C7": 0.78, "C8": 0.01, "O12": -1.05}, "work_function_eV": {"clean": 5.53, "with_it": 4.82}, "d_band_centre_of_the_bonded_atoms_when_clean_eV": -2.04, "largest_move_of_a_slab_atom_Å": 0.13, "wavenumbers_cm-1": "74 90 130 148 160 231 245 269 298 377 396 457 562 565 636 649 702 863 946 954 969 985 1022 1183 1238 1334 1345 1369 1392 1408 1429 2930 2953 2986 3051 3056", "poses_and_their_eV_above_it_on_the_structures_mesh": [["C to 1 Ir; O to 1 Ir (×2); C to 2 Ir", 0.0], ["C to 1 Ir; O to 1 Ir (×2); C to 2 Ir", 0.07], ["C to 1 Ir (×2); O to 1 Ir", 0.1], ["C to 1 Ir (×2); O to 1 Ir", 0.12], ["C to 1 Ir (×2); O to 1 Ir (×2)", 0.47]], "structure_Å": "C1 0.00 0.00 1.77; H2 -0.79 -0.33 2.47; H3 1.02 -0.21 2.12; C4 -0.17 1.38 1.33; O5 0.83 2.18 1.29; C6 -1.52 1.84 0.87; C7 -2.24 2.80 1.69; C8 -1.56 3.57 2.78; H9 -1.07 2.89 3.49; H10 -0.76 4.20 2.34; H11 -2.28 4.21 3.30; O12 -3.50 2.99 1.58; Ir(s) -0.51 -1.21 0.05; Ir(s) 1.27 3.12 -0.64; Ir(s) -1.21 2.32 -1.23; Ir(s) -2.70 0.42 -0.04; Ir(s) -4.72 2.27 0.05"}, "run_times": ["a search for a fragment's poses with the learned potential PET-MAD (84 atoms): 804 s on 16 vCPUs (AMD EPYC).", "relaxations with a learned potential, and not DFT (84 atoms): 29 s on one shared H100.", "rev-vdW-DF2 relaxation of a slab, 6 runs (72 to 84 atoms): 37 to 449 s each on 16 vCPUs (AMD EPYC, Intel Xeon).", "rev-vdW-DF2 single point on a slab, with a search for lower electronic states, 3 runs (72 to 84 atoms): 43 to 1,297 s each on 16 vCPUs (AMD EPYC, Intel Xeon).", "r²SCAN+rVV10 single point on a slab, with a search for lower electronic states, 2 runs (72 to 84 atoms): 302 to 336 s each on 16 vCPUs (AMD EPYC, Intel Xeon).", "optB88-vdW single point on a slab, with a search for lower electronic states, 2 runs (72 to 84 atoms): 73 to 76 s each on 16 vCPUs (AMD EPYC).", "RPBE single point on a slab, with a search for lower electronic states, 2 runs (72 to 84 atoms): 45 to 53 s each on 16 vCPUs (AMD EPYC).", "rev-vdW-DF2 force constants of an adsorbate by finite differences in the DFT code, 2 runs (84 atoms): 608 to 1,133 s each on 16 vCPUs (AMD EPYC, Intel Xeon)."]}